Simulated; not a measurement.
{"formula": "Ag8Cr3O12I2", "space_group": "P6_3/m", "property": "orbital make-up of the electronic states", "method": {"name": "r²SCAN, with Löwdin's projections of the states", "program": "our DFT code", "known_error": "In our tests on 61 crystals, our DFT code and VASP agreed within 0.05 eV on a centre and 1 point on a share nine times in ten, but another choice of orbitals often changes a share by 10 to 60% of itself, and typically moves a centre by 0.1 eV, or by 0.3 for an early metal's d and 0.7 for a metal's p."}, "notes": ["Our DFT code projects the states on free atoms' orbitals, made orthogonal by Löwdin's method, and our own script averages over energy, so counts and shares are approximate.", "A shell's centre is the mean energy of the middle 80% of its filled states, over all its element's atoms, and its marks are the means around their 10% and 90% points. Its count includes its share of the bonds, so a formally empty shell has one too.", "What a shell has below the lowest energy that is counted, as in the 2s bands of N, O and F, is left out, so its count can be short.", "Energies are from the valence-band top, and states are counted down to −12 eV. A shell may have gaps between its marks, so its centre is a mean and needn't be a level. Weight in a distant band can pull a mark far out, and the centre too.", "The shares of the highest filled and the lowest empty state are means over any states that are degenerate with them. Those within 0.3 eV can differ, since a flatter band nearby can outweigh that state.", "The rest of the states lies in shells that aren't named, such as most elements' outer s, or in no orbital, as between the atoms. Most metals' empty p shells aren't projected on, so their neighbours' counts and shares take in part of that weight.", "These states are calculated without spin–orbit coupling, which would split I 5p.", "The remaining notes are on the crystal's structure and ground state.", "The gap in r²SCAN is typically 20 to 30% too narrow, by our tests."], "structure": {"cell": {"a": 9.418, "c": 10.203}, "sites": [["Ag", "2b", 0, 0, 0], ["Ag", "2c", "1/3", "2/3", 0.25], ["Ag", "12i", -0.0035, 0.3691, 0.5741], ["Cr", "6h", 0.0022, 0.2815, 0.25], ["I", "4f", "1/3", "2/3", 0.5247], ["O", "6h", 0.0402, 0.4742, 0.25], ["O", "6h", 0.3484, 0.1949, 0.25], ["O", "12i", 0.083, 0.253, 0.1146]], "relaxed_in": "r²SCAN", "starting_structure": "a calculated one from the Materials Project"}, "values": {"filled_shells": {"Ag 4d": {"electrons_per_atom": 9.8, "centre_eV": -2.31, "lower_mark_eV": -4.1, "upper_mark_eV": -0.9}, "Cr 3d": {"electrons_per_atom": 3.9, "centre_eV": -4.77, "lower_mark_eV": -5.7, "upper_mark_eV": -1.8}, "I 5p": {"electrons_per_atom": 5.3, "centre_eV": -2.51, "lower_mark_eV": -4.6, "upper_mark_eV": -0.4}, "O 2p": {"electrons_per_atom": 4.8, "centre_eV": -3.67, "lower_mark_eV": -5.5, "upper_mark_eV": -1.1}}, "shares_within_0.3_eV_of_the_valence_band_top_percent": {"Ag 4d": 46, "O 2p": 33, "I 5p": 16, "Cr 3d": 2, "the rest": 2}, "shares_within_0.3_eV_of_the_conduction_band_bottom_percent": {"Cr 3d": 50, "O 2p": 31, "Ag 4d": 2, "I 5p": 1, "the rest": 15}, "shares_of_the_highest_filled_state_percent": {"Ag 4d": 44, "O 2p": 38, "I 5p": 16, "Cr 3d": 1, "the rest": 1}, "shares_of_the_lowest_empty_state_percent": {"Cr 3d": 50, "O 2p": 26, "I 5p": 2, "Ag 4d": 1, "the rest": 20}}, "ground_state": {"method": "r²SCAN", "program": "our DFT code", "energy_above_hull_meV_per_atom": 0, "magnetic_order": "none"}, "run_times": {"this_property": ["Our DFT code, r²SCAN single point with density of states (50 atoms, 3×3×3 k-mesh, 294-point k-mesh for the density of states): 4.0 min on 16 vCPUs (Intel Xeon)."]}}